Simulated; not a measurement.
{"formula": "Ba2YCu3O7", "space_group": "Pmmm", "property": "the optical frequencies, with the atoms that move in each", "method": {"name": "lattice dynamics at Γ, starting from the crystal as relaxed in r²SCAN+D3", "program": "our DFT code", "run_in": "r²SCAN+D3", "as_run": ["Our DFT code calculated the vibrations at Γ from displacements in r²SCAN+D3, for the relaxed crystal, in its magnetic order."], "in_general": "The harmonic frequencies at the zone centre of the primitive cell are calculated in the ground state's own method and magnetic order, for a metal or an insulator. They leave out the longitudinal shift, anharmonicity and the rest of the zone, so they can't show that a crystal is stable. Against 15 or more crystals' measurements, r²SCAN's and HSE06's highest frequency was typically 2 or 3% off, more if soft. Our DFT code gives the force constants, or VASP the forces on displaced atoms, from which our own scripts take them. The scripts impose the crystal's symmetry and the acoustic sum rule, and find the modes.", "caveats": ["The ground state's runs didn't search the filling of the open d or f shell, so a state of lower energy, perhaps with a gap, may have been missed."]}, "notes": ["Our DFT code calculated the vibrations at Γ from displacements in r²SCAN+D3, for the relaxed crystal, in its magnetic order."], "structure": {"cell": {"a": 3.807, "b": 3.858, "c": 11.561}, "sites": [["Ba", "2q", 0, 0, 0.318], ["Y", "1a", 0, 0, 0], ["Cu", "1h", 0.5, 0.5, 0.5], ["Cu", "2t", 0.5, 0.5, 0.146], ["O", "1d", 0.5, 0, 0.5], ["O", "2r", 0, 0.5, 0.1226], ["O", "2s", 0.5, 0, 0.1228], ["O", "2t", 0.5, 0.5, 0.3403]], "relaxed_in": "r²SCAN+D3", "starting_structure": "a measured one from the Crystallography Open Database"}, "values": {"lowest_optical_vibration_at_Γ_in_cm⁻¹": 64, "highest_vibration_at_Γ_without_the_longitudinal_shift_in_cm⁻¹": 587}, "notes_on_the_results": {"notes": ["Optical vibrations at Γ in cm⁻¹, each with the element that has the largest share of its kinetic energy: 64 (82% Ba), 79 (31% Y), 80 (84% Ba), 81 (31% Y), 117 (53% Cu), 119 (86% O), 121 (78% Ba), 139 (65% Cu), 141 (67% Cu), 149 (77% Cu), 151 (61% Cu), 152 (39% Cu), 157 (53% Cu), 179 (53% Y), 185 (53% Y), 191 (62% Y), 215 (99% O), 221 (92% O), 256 (83% O), 284 (81% O), 312 (98% O), 325 (81% O), 347 (82% O), 348 (100% O), 362 (85% O), 366 (78% O), 370 (86% O), 388 (89% O), 422 (99% O), 482 (91% O), 493 (100% O), 541 (89% O), 548 (89% O), 568 (72% O), 580 (87% O), 587 (87% O).", "Each element's frequency in cm⁻¹, if one of its atoms moved in every primitive cell, all in step, with the other atoms held, as a root mean square over sites and directions: Ba 106, Y 167, Cu 242 and O 385. That leaves out the forces between an atom and its own copies, the nearest 3.8 Å away, so an atom that moved alone could be far faster. The root mean square of all the frequencies at Γ, with the three acoustic ones as zero, is 312 cm⁻¹."]}, "run_times": {"this_calculation": ["Our DFT code, r²SCAN+D3 finite-difference Γ-point phonons with their ground state (26 atoms, 243 k-points, spin-polarised): 47 min on 16 vCPUs (AMD EPYC)."]}}